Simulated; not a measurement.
{"material": "amorphous SiO₂/largely crystalline HfO₂ with an oxide layer of 75% Pb and 25% Cs", "family": "dipole layers between amorphous silica and largely crystalline hafnia", "design": {"dopant": "Cs", "codopant": "Pb", "share": 75}, "added_cations_1e14_per_cm2": {"Cs": 1.81, "Pb": 5.44}, "method": "Learned potentials made this structure. NEP89 quenched the two films, and PET-MAD relaxed them, and then, with every mass set to 25 u, melted the middle of the stack at 5000 K, held it at 3200 K for 4.5 ps, cooled it to 1400 K in 9 ps and then to 100 K, and relaxed it. r²SCAN at 500 eV (PAW, Γ point, dipole correction) then relaxed it for up to 12 steps, towards 0.12 eV/Å. Atoms tagged 0 stayed where the potentials put them, and those tagged 2 moved as one body. The undoped stacks' and crystalline oxides' values were calculated beforehand in the DFT code, with the same PAW files. A threshold shift is the vacuum step of a blank, which is the same stack with a layer of HfO₂, less this stack's.", "check_against_measurements": "This method missed its check: for six elements, differences between mean shifts were 0.32 V off, where 0.25 was allowed and predicting no change gives 0.44. That supports a large change's direction, and not its size. The other quantities are unchecked. No measured shift was compared for Cs. No measured shift was compared for Pb.", "limits": "There is no silicon channel, gate metal or fixed charge, and the layer was put at the interface by hand. The potentials have no explicit long-range electrostatics. PET-MAD's energies favour large dipoles more than r²SCAN's do, so it probably exaggerates differences between layers. The slab's free faces can set its gap. The melt's height is fixed by an assumed volume for each oxide, which the added thickness mostly repeats.", "note": "This is one small glass. Its step scatters from glass to glass by 0.6 to 1.2 V, depending on the layer, so only the mean of many is a prediction. A state's shares are as the DFT code divides it among the atoms, and another division would give other shares.", "zero_of_the_shifts": "The blank only adds HfO₂ to HfO₂, which should shift nothing, yet its vacuum step lies 0.26 ± 0.05 V from that of the stack with no layer, for an unknown cause. So the zero of these shifts is unsure by about that much, and those from the blank were mostly more negative than the measured ones.", "threshold_shift_of_all_cells_V": {"mean": -1.32, "standard_error": 0.08, "cells": 127, "mean_from_the_stack_with_no_layer": -1.052}, "r2SCAN": {"vacuum_step_hafnia_less_silica_eV": 0.294, "slab_gap_eV": 3.276, "highest_filled_state_shares": {"Si": 0.01, "O": 0.71, "Hf": 0.05, "Cs": 0.0, "Pb": 0.23}, "lowest_empty_state_shares": {"Si": 0.14, "O": 0.51, "Hf": 0.01, "Cs": 0.01, "Pb": 0.32}, "threshold_shift_V": -2.16, "largest_force_left_eV_per_angstrom": 0.103, "dopants": {"Cs": {"effective_coordination_number": 7.6, "oxygen_bond_angstrom": 3.101, "share_of_its_oxygens_on_Si": 0.89, "share_of_its_oxygens_on_Hf": 0.17}, "Pb": {"effective_coordination_number": 3.6, "oxygen_bond_angstrom": 2.302, "share_of_its_oxygens_on_Si": 0.35, "share_of_its_oxygens_on_Hf": 0.65}}, "Si_O_Si_bridges": 44, "oxygens_on_one_Si": 8, "O_O_bonds": 0}, "structure_from_the_learned_potentials": {"cell_angstrom": [10.5, 10.5, 30.0], "elements": "Si O O O O Si O Si O O O O O O O O Si O O O O Si Si O Si Si Si Si O O O O O O O O O Si O O O Si Si O O O Si O Si Si Si Si O O Si O O O O O O O Si Si O O Si Si O Si O O O O O O O Hf O O O O O O Hf Hf Hf Hf Hf Hf Hf O O Hf Hf Hf Hf Hf Hf Hf Hf Hf Hf O O O O O Hf O O O Hf O O Hf O O O O O O O O O O O O O Hf O O Hf O O O O O Hf O O O O O O Cs O O Pb O O O Pb Pb Pb Pb Cs O Pb", "tags": "000001100110010111111111100010001000000110111110011101001001010011111110221112121112121112222121111112212212211121221112221222122211222211122112111111111111111", "positions_angstrom": [[9.438, 1.567, 7.446], [3.667, 6.087, 7.606], [10.252, 8.343, 5.826], [7.912, 2.169, 7.599], [0.241, 3.894, 8.727], [0.03, 6.792, 11.821], [6.965, 7.234, 14.415], [0.986, 3.529, 7.354], [6.335, 0.138, 7.361], [6.878, 5.443, 11.383], [5.668, 2.783, 11.737], [3.45, 8.221, 9.129], [4.907, 9.695, 5.469], [6.584, 1.445, 13.823], [9.073, 8.654, 8.325], [7.778, 3.721, 13.068], [6.326, 2.928, 13.23], [4.75, 5.186, 16.272], [0.688, 5.638, 10.826], [2.786, 4.037, 15.044], [0.941, 0.573, 11.637], [6.269, 6.858, 10.905], [4.304, 3.81, 15.488], [0.99, 7.332, 12.948], [10.131, 4.938, 9.773], [6.342, 1.71, 7.716], [2.511, 9.424, 8.539], [1.383, 8.343, 6.029], [5.569, 9.486, 13.767], [2.467, 2.821, 7.476], [5.47, 8.047, 7.409], [5.261, 2.635, 6.9], [2.885, 6.968, 17.161], [9.355, 0.16, 6.666], [1.267, 4.969, 6.68], [10.402, 2.577, 6.59], [9.43, 6.233, 9.066], [3.481, 10.419, 5.881], [10.253, 1.352, 8.84], [1.71, 10.321, 9.521], [5.263, 6.514, 9.672], [2.72, 5.62, 6.359], [2.367, 1.529, 11.753], [9.061, 4.125, 10.708], [5.818, 1.731, 9.304], [5.446, 7.427, 12.198], [4.288, 6.763, 16.358], [7.583, 8.795, 6.08], [6.082, 9.27, 6.545], [5.397, 1.425, 10.85], [5.622, 7.84, 13.828], [8.955, 7.692, 9.604], [2.229, 6.995, 5.595], [8.158, 9.843, 13.336], [9.071, 9.065, 6.736], [2.196, 9.582, 5.31], [5.364, 3.811, 14.17], [1.453, 8.596, 7.635], [3.56, 4.339, 5.693], [7.459, 7.752, 10.251], [3.37, 10.364, 7.521], [9.967, 7.994, 10.85], [4.518, 7.212, 8.418], [3.714, 2.834, 6.379], [6.32, 0.249, 11.512], [9.228, 5.992, 12.514], [6.718, 10.467, 13.094], [8.242, 4.8, 11.949], [1.758, 2.392, 10.431], [0.837, 1.073, 10.019], [3.824, 1.025, 11.13], [3.457, 1.497, 5.45], [0.343, 9.852, 22.663], [3.847, 2.078, 22.871], [3.545, 0.762, 18.754], [4.636, 2.468, 16.302], [5.632, 3.544, 21.018], [7.346, 0.606, 24.252], [7.289, 8.93, 19.044], [7.342, 9.852, 22.665], [1.713, 1.468, 16.895], [9.131, 6.005, 20.733], [2.033, 3.449, 21.04], [5.594, 7.013, 24.683], [3.841, 4.606, 20.59], [3.845, 0.604, 24.25], [7.391, 4.905, 20.47], [7.306, 10.241, 20.592], [2.086, 7.489, 18.999], [2.094, 8.443, 23.148], [9.095, 3.196, 23.167], [9.093, 4.57, 24.637], [2.096, 1.756, 24.687], [9.116, 7.582, 19.147], [5.595, 8.443, 23.147], [0.403, 10.103, 20.591], [9.139, 2.241, 19.469], [0.194, 10.313, 17.09], [5.756, 7.611, 19.176], [3.826, 10.062, 20.515], [2.022, 2.17, 19.229], [7.344, 5.862, 24.262], [3.844, 5.863, 24.261], [0.724, 9.011, 18.781], [9.094, 7.012, 24.683], [5.593, 9.817, 24.614], [5.532, 0.684, 20.597], [2.092, 4.57, 24.636], [5.595, 3.194, 23.168], [0.271, 6.417, 18.873], [3.487, 3.557, 18.95], [7.719, 3.673, 18.961], [0.344, 5.862, 24.26], [5.372, 5.911, 20.179], [3.842, 4.602, 22.682], [0.345, 0.606, 24.251], [9.119, 0.784, 20.941], [0.322, 3.497, 19.045], [9.253, 0.994, 16.611], [0.343, 4.604, 22.681], [5.594, 4.571, 24.636], [7.345, 4.604, 22.681], [0.238, 0.946, 18.979], [0.345, 2.081, 22.872], [9.097, 9.815, 24.616], [2.093, 7.012, 24.681], [5.646, 8.681, 21.028], [3.844, 7.326, 22.866], [0.343, 7.326, 22.864], [9.095, 8.441, 23.148], [7.496, 6.405, 18.919], [7.645, 0.956, 18.906], [2.096, 3.195, 23.167], [9.095, 1.755, 24.689], [7.344, 7.325, 22.865], [7.346, 2.08, 22.873], [9.226, 8.712, 20.844], [9.114, 3.498, 21.069], [0.366, 4.936, 20.476], [5.597, 1.755, 24.69], [2.095, 9.817, 24.616], [2.024, 8.684, 20.976], [3.879, 8.539, 19.139], [3.84, 9.851, 22.663], [0.926, 9.614, 15.36], [7.803, 4.926, 16.278], [9.185, 8.736, 17.222], [2.504, 1.967, 13.256], [7.444, 10.26, 16.959], [5.465, 7.502, 17.173], [2.102, 0.784, 20.772], [2.293, 5.959, 20.329], [2.116, 9.171, 13.629], [9.02, 8.199, 14.526], [3.674, 0.468, 16.53], [5.593, 2.333, 18.829], [3.294, 5.062, 12.189], [4.307, 7.362, 14.748], [1.097, 2.676, 14.997]]}, "structure_after_r2SCAN": {"cell_angstrom": [10.5, 10.5, 30.0], "elements": "Si O O O O Si O Si O O O O O O O O Si O O O O Si Si O Si Si Si Si O O O O O O O O O Si O O O Si Si O O O Si O Si Si Si Si O O Si O O O O O O O Si Si O O Si Si O Si O O O O O O O Hf O O O O O O Hf Hf Hf Hf Hf Hf Hf O O Hf Hf Hf Hf Hf Hf Hf Hf Hf Hf O O O O O Hf O O O Hf O O Hf O O O O O O O O O O O O O Hf O O Hf O O O O O Hf O O O O O O Cs O O Pb O O O Pb Pb Pb Pb Cs O Pb", "tags": "000001100110010111111111100010001000000110111110011101001001010011111110221112121112121112222121111112212212211121221112221222122211222211122112111111111111111", "positions_angstrom": [[9.438, 1.567, 7.446], [3.667, 6.087, 7.606], [10.252, 8.343, 5.826], [7.912, 2.169, 7.599], [0.241, 3.894, 8.727], [0.16, 6.821, 11.788], [7.17, 7.561, 14.079], [0.986, 3.529, 7.354], [6.335, 0.138, 7.361], [7.002, 5.604, 11.363], [5.696, 3.032, 11.584], [3.45, 8.221, 9.129], [4.907, 9.695, 5.469], [6.392, 1.758, 13.765], [9.073, 8.654, 8.325], [7.844, 3.824, 13.006], [6.308, 3.226, 13.092], [4.971, 5.629, 16.061], [0.762, 5.665, 10.753], [2.918, 4.646, 14.783], [1.036, 0.813, 11.614], [6.35, 6.967, 10.819], [4.416, 4.334, 15.222], [1.207, 7.369, 12.82], [10.167, 4.958, 9.762], [6.342, 1.71, 7.716], [2.511, 9.424, 8.539], [1.383, 8.343, 6.029], [5.666, 9.752, 13.587], [2.467, 2.821, 7.476], [5.47, 8.047, 7.409], [5.261, 2.635, 6.9], [3.084, 7.458, 16.803], [9.355, 0.16, 6.666], [1.267, 4.969, 6.68], [10.402, 2.577, 6.59], [9.43, 6.233, 9.066], [3.481, 10.419, 5.881], [10.253, 1.352, 8.84], [1.695, 10.286, 9.545], [5.344, 6.523, 9.611], [2.72, 5.62, 6.359], [2.451, 1.786, 11.632], [9.106, 4.154, 10.695], [5.804, 1.808, 9.254], [5.5, 7.677, 11.991], [4.481, 7.198, 16.045], [7.583, 8.795, 6.08], [6.082, 9.27, 6.545], [5.453, 1.604, 10.817], [5.783, 8.118, 13.583], [9.016, 7.709, 9.602], [2.229, 6.995, 5.595], [8.265, 10.389, 13.445], [9.071, 9.065, 6.736], [2.196, 9.582, 5.31], [5.431, 4.312, 13.877], [1.453, 8.596, 7.635], [3.56, 4.339, 5.693], [7.516, 7.875, 10.183], [3.37, 10.364, 7.521], [10.039, 8.013, 10.829], [4.518, 7.212, 8.418], [3.714, 2.834, 6.379], [6.491, 0.532, 11.454], [9.389, 6.015, 12.504], [6.792, 10.816, 13.059], [8.341, 4.903, 11.92], [1.894, 2.446, 10.184], [0.911, 1.13, 9.968], [3.907, 1.151, 11.134], [3.457, 1.497, 5.45], [0.64, 10.538, 22.135], [4.144, 2.764, 22.343], [3.8, 1.378, 18.23], [4.749, 2.949, 15.937], [5.925, 4.207, 20.482], [7.643, 1.292, 23.724], [7.593, 9.556, 18.532], [7.638, 10.538, 22.137], [1.921, 1.988, 16.349], [9.399, 6.68, 20.22], [2.312, 4.101, 20.508], [5.89, 7.699, 24.155], [4.127, 5.257, 20.072], [4.142, 1.29, 23.722], [7.653, 5.557, 19.952], [7.606, 10.892, 20.066], [2.328, 8.136, 18.583], [2.391, 9.129, 22.62], [9.391, 3.882, 22.639], [9.389, 5.256, 24.109], [2.392, 2.442, 24.159], [9.386, 8.194, 18.693], [5.891, 9.129, 22.619], [0.665, 10.771, 20.083], [9.436, 2.894, 18.972], [0.439, 10.884, 16.598], [6.032, 8.261, 18.679], [4.115, 10.718, 19.988], [2.302, 2.813, 18.731], [7.64, 6.548, 23.734], [4.14, 6.549, 23.733], [0.865, 9.6, 18.299], [9.39, 7.698, 24.155], [5.889, 10.503, 24.086], [5.825, 1.34, 20.04], [2.389, 5.256, 24.108], [5.892, 3.881, 22.64], [0.546, 7.032, 18.397], [3.777, 4.176, 18.442], [8.013, 4.309, 18.465], [0.64, 6.548, 23.732], [5.636, 6.575, 19.678], [4.139, 5.289, 22.154], [0.642, 1.292, 23.723], [9.412, 1.465, 20.451], [0.616, 4.135, 18.507], [9.531, 1.549, 16.006], [0.64, 5.29, 22.153], [5.89, 5.257, 24.108], [7.641, 5.29, 22.153], [0.508, 1.577, 18.449], [0.641, 2.767, 22.344], [9.394, 10.501, 24.088], [2.39, 7.698, 24.153], [5.928, 9.356, 20.496], [4.141, 8.012, 22.338], [0.64, 8.012, 22.336], [9.391, 9.128, 22.62], [7.757, 7.034, 18.41], [7.98, 1.589, 18.376], [2.393, 3.881, 22.639], [9.392, 2.441, 24.161], [7.64, 8.012, 22.337], [7.643, 2.766, 22.345], [9.486, 9.386, 20.353], [9.434, 4.183, 20.543], [0.641, 5.572, 19.963], [5.894, 2.441, 24.162], [2.392, 10.503, 24.088], [2.3, 9.351, 20.442], [4.143, 9.189, 18.622], [4.136, 10.537, 22.135], [1.225, 9.964, 15.008], [8.08, 5.397, 15.835], [9.376, 9.303, 16.616], [2.59, 2.512, 13.012], [7.67, 10.928, 16.426], [5.673, 8.047, 16.705], [2.373, 1.442, 20.264], [2.573, 6.607, 19.861], [2.382, 9.245, 13.362], [9.265, 8.626, 14.35], [3.882, 0.938, 16.028], [5.868, 2.962, 18.305], [3.426, 5.308, 11.883], [4.426, 7.64, 14.415], [1.189, 3.322, 14.687]]}, "run_times": ["melt and quench of 2 cells with the learned potential PET-MAD, 64 runs (159 atoms): 3,173 to 6,071 s each on 4 vCPUs (AMD EPYC).", "r²SCAN relaxation, 127 runs (159 atoms): 117 to 1,198 s each on 16 vCPUs (AMD EPYC, Intel Xeon).", "HSE06 single point, 4 runs (159 atoms): 474 to 796 s each on 16 vCPUs (AMD EPYC, Intel Xeon)."]}